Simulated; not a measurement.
{"formula": "AgCuNi2F8", "space_group": "Cmmm", "property": "band gap", "method": {"name": "HSE06, without phonons or spin–orbit coupling", "program": "dft", "known_error": "In our tests on 44 magnetic insulators of 3d metals, HSE06 missed the measured gap, mostly an edge of absorption, by 0.7 eV on average, and was usually too wide."}, "notes": ["Those differ slightly, which adds to the error of any difference between the runs, and can by itself fail a check.", "The least direct gap is taken within one spin.", "HSE06's band edges were sought on its k-mesh, at points where the ground state's bands lie at or near their edges, and where its own levels pointed to a narrower gap. So a place that symmetry doesn't fix is usually taken from those bands, and is only rough.", "HSE06 can hold up moments and open a false gap in a compound that is really a metal, as many with one d electron or a mixed valence are.", "Coordinates of k are in the reciprocal axes of the conventional cell.", "The remaining notes are on the crystal's structure and ground state.", "r²SCAN+U can choose the wrong magnetic order, or give one to a crystal that really has none."], "caution": "The crystal's structure or ground state is in some doubt; see the notes after the results.", "values": {"band_gap_eV": 0.6, "gap_type": "indirect", "valence_top_at": "near k = (0, 0.43, 0.43)", "conduction_bottom_at": "zone-boundary point k = (0, 1, 0)", "least_direct_gap_eV": 0.95, "least_direct_gap_at": "near k = (0.23, 0, 0.5)", "sizes_of_the_largest_moments_within_atomic_spheres_μB": {"Ni": 1.74, "Cu": 0.84, "Ag": 0.62}}, "structure": {"cell": {"a": 6.643, "b": 6.77, "c": 6.415}, "sites": [["Ag", "2a", 0, 0, 0], ["Cu", "2d", 0, 0, 0.5], ["Ni", "4l", 0, 0.5, 0.2601], ["F", "4i", 0, 0.3207, 0], ["F", "4j", 0, 0.308, 0.5], ["F", "8o", 0.2024, 0, 0.286]], "relaxed_in": "r²SCAN+U (U = 2.4 eV on Ni)", "starting_structure": "a calculated one from the Alexandria database"}, "ground_state": {"method": "r²SCAN+U", "program": "dft", "energy_above_hull_meV_per_atom": 45, "band_gap_eV": 0.0, "magnetic_order": "ferrimagnetic"}, "notes_on_the_results": {"notes": ["Both edges belong to the majority spin.", "The structure was relaxed as a metal's, since r²SCAN+U leaves it no gap.", "The remaining notes are on the crystal's structure and ground state.", "The ground state's Fermi level lies about 0.3 eV below a gap of about 0.4 eV, with 1 hole between them for every 12 atoms.", "The crystal comes out as a metal with its U, which suits insulators: a U favours moments, and an order of charges or orbitals that would open a gap can be missed."]}, "run_times": {"this_property": ["HSE06 single point with band energies, 4 runs (12 atoms, 108 k-points, spin-polarised): from 61 s (bands at 4 k-points) to 67 s (bands at 7 k-points) on 16 vCPUs (AMD EPYC), summing to 4.3 min.", "PBEsol+U single point, 2 runs (12 atoms, 3×3×3 k-mesh, spin-polarised): 6 to 7 s each on 4 vCPUs (AMD EPYC).", "PBEsol+U search for the lowest filling of the orbitals (12 atoms, 3×3×3 k-mesh, spin-polarised, light settings): 18 s on 4 vCPUs (AMD EPYC).", "HSE06 single point with band energies (12 atoms, 108 k-points, bands at 8 k-points, spin-polarised): 3.8 min on 16 vCPUs (AMD EPYC).", "Together these used 2.2 vCPU-hours."]}}